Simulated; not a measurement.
{"formula": "Sc2S", "space_group": "P4/nmm", "property": "phonon-limited electrical resistivity", "method": {"name": "An attempt at harmonic phonons and their coupling to the electrons by linear response in r²SCAN, without spin–orbit coupling, and then at the Boltzmann equation, whose result our own script scales to the converged plasma energy", "program": "dft", "known_error": "In our tests it gave 0.35 to 1.6 times the measured resistivities of 37 compounds, and typically 0.85 times."}, "caution": "Some of these results are doubtful; see the notes after them.", "structure": {"origin_choice": 2, "cell": {"a": 3.65, "c": 9.279}, "sites": [["Sc", "2c", 0.25, 0.25, 0.0963], ["Sc", "2c", 0.25, 0.25, 0.6456], ["S", "2c", 0.25, 0.25, 0.3696]], "relaxed_in": "r²SCAN", "starting_structure": "a calculated one from the Open Quantum Materials Database"}, "values": {"resistivity_300K_microohm_cm": null}, "ground_state": {"method": "r²SCAN", "program": "dft", "energy_above_hull_meV_per_atom": 21, "magnetic_order": "ferromagnetic"}, "notes_on_the_results": {"notes": ["No value is given. The ground state has moments, which a run in PBEsol didn't keep, and this calculation is of the crystal without them.", "The run's numbers follow all the same. They may be far off.", "The DFT code relaxed the crystal again in r²SCAN, where its volume is 0.5% smaller. Linear response gave its harmonic phonons and their coupling to the electrons, on a mesh that stands for a supercell 14 Å wide. The electrons' smearing of 0.4 eV, with which the phonons were calculated, can hide a weak charge-density wave. For the sums over the Fermi surface, the phonons and their coupling were interpolated onto a much denser mesh.", "By the Boltzmann equation, phonons give a perfect crystal 64.0 μΩ cm at 300 K, as the inverse of its mean conductivity. It is 63.7 in the plane of a and b, and 64.6 along c.", "Carriers, in r²SCAN: a plasma energy of 2.65 eV, 0.59 states per eV per atom at the Fermi level, and a root mean square speed of 0.31 × 10⁶ m/s. The plasma energy is a root mean square over directions. It is 2.60 in the plane of a and b, and 2.73 along c.", "Scattering: λ = 0.38, and λ_tr = 0.39 with each collision counted by how much it turns the current. Half of λ_tr comes from phonons under 20.1 meV. The lifetime, by Drude's formula, is 10.9 fs.", "In μΩ cm, the resistivity is 1207 λ_tr over the square of the plasma energy in eV, times 0.94 for how fully 300 K excites the phonons, and times 1.00 for the rest: the current favours the states that scatter least, and the bands change within kT of the Fermi level. With only the temperature and the phonons' excitation changed, as in Ziman's formula, it rises by 0.373% per K at 300 K, and falls to 8.44 μΩ cm at 77 K, where that formula errs high. Half of the resistivity at 77 K comes from phonons under 18.1 meV.", "The mean free path, weighted by the current, is 4.03 nm. A square wire 8 nm wide along a, the best of three directions at right angles, would have 94.7 μΩ cm, if its walls scatter every electron diffusely. Wires in other directions may differ: in our two tests on cubic metals, they gave up to 7% more in NiAl, and about twice as much in ReO₃.", "By Drude's formula, the resistivity is scaled from the plasma energy on the Fermi surface's mesh to the converged one. The mean free path isn't scaled, and its change with the mesh isn't given. With an eighth of the points on the mesh for the Fermi surface, the resistivity comes out 2% lower, and changes by up to 4% along single directions, and the wire's differs by 1%. The density of states on the mesh for the Fermi surface is 3% below the converged one, so λ is probably about as much too low. The figure that is given for the states at the Fermi level is the converged one, and not the mesh's. The phonons' own mesh wasn't refined. At q = (0, 0, 0.5), q = (0.5, 0, 0.5) and q = (0.5, 0.5, 0.5) in the reciprocal axes of the cell that is given, where a distortion would double the primitive cell, the phonons are merely interpolated, so an instability there could be missed.", "The remaining notes are on the crystal's structure and ground state.", "Learned potentials relaxed some other structures of this formula and put them higher, and DFT didn't calculate them, so one may still be lower.", "DFT often gives a metal weak moments that the real one lacks, so this one's may not be real."]}, "run_times": {"this_property": ["r²SCAN single point, 2 runs (6 atoms): 5 s (100 k-points) and 12 s (726 k-points) on 4 vCPUs (AMD EPYC).", "r²SCAN relaxation (6 atoms, 294 k-points, 6 steps): 15 s on 4 vCPUs (AMD EPYC).", "r²SCAN DFPT electron–phonon coupling with its ground state, Boltzmann resistivity and Eliashberg equations (6 atoms, 128 k-points, 16-point q-mesh, 3,456-point fine k- and q-mesh): 38 min on 16 vCPUs (AMD EPYC).", "Together these used 10 vCPU-hours."]}}